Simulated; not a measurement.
{"formula": "KFeF3", "space_group": "Cmmm", "property": "surface energy and band edges", "of": {"face": "(0 0 1)", "terminations": ["FeF2, with KF at 2.09 Å beneath it as cut", "KF, with FeF2 at 2.09 Å beneath it as cut"]}, "method": {"name": "r²SCAN+U (U = 2.5 eV on Fe) on a slab", "program": "dft"}, "notes": ["The cut breaks 23.9 K–F (2.92 Å) and 6.0 Fe–F (2.09 Å) bonds per nm², for the two new faces together.", "The slab's two sides differ, so its energy and stress are their means, and any pair of numbers is in the order of the terminations.", "In the slab's middle, the orbitals that have a U started from the crystal's own filling. Near its faces they went on from a thinner slab's, which had started from that too. The free atoms were slightly shaken. The outer ions' other fillings weren't searched, and one may lie lower.", "The slab is bare and stoichiometric. A learned potential (PET-OMat) chose its cut and starting positions, from which r²SCAN+U relaxed it, with its middle held.", "The remaining notes are on the crystal's structure and ground state.", "In our tests on five chlorides and bromides, the gap in r²SCAN with a U was up to 1.5 eV too narrow. We have tested no fluoride, whose gap may be several eV too narrow.", "r²SCAN+U can choose the wrong magnetic order, or give one to a crystal that really has none.", "With a U, an order of the d orbitals can distort a crystal far more than it really does."], "caution": "Some of these results are doubtful; see the notes after them.", "values": {"mean_surface_energy_J_per_m2": null, "ionisation_energy_eV": null, "electron_affinity_eV": null}, "structure": {"cell": {"a": 5.673, "b": 5.9, "c": 4.172}, "sites": [["K", "2a", 0, 0, 0], ["Fe", "2c", 0.5, 0, 0.5], ["F", "2b", 0.5, 0, 0], ["F", "4f", 0.25, 0.25, 0.5]], "relaxed_in": "r²SCAN+U (U = 2.5 eV on Fe)", "starting_structure": "a measured one from the Crystallography Open Database", "slab": {"atoms": 50, "thickness_A": 20.9, "surface_cell": {"a": 5.67, "b": 5.9, "gamma": 90.0}}}, "ground_state": {"method": "r²SCAN+U", "program": "dft", "energy_above_hull_meV_per_atom": 0, "magnetic_order": "antiferromagnetic"}, "notes_on_the_results": {"notes": ["The slab, or the cell that it's set against, may not have kept the crystal's state of spins and orbitals. So its figures are unreliable, and none is given as a value.", "The remaining notes are on the crystal's structure and ground state.", "The crystal's relaxation began in space group Pm-3m with 5 atoms in the primitive cell, and didn't keep that symmetry."], "on_the_method": {"known_error": "None applies, since it gives no value."}}, "run_times": {"this_property": ["The learned potential PET-OMat, first guess at the structure, which DFT may not use (10 atoms): 10 s on 4 vCPUs (AMD EPYC).", "The learned potential PET-OMat, screening and relaxations of candidate slabs, 3 runs (at most 96 atoms): from 48 s (1 face) to 3.0 min (12 faces) on 16 vCPUs, summing to 5.0 min.", "r²SCAN+U single point, 7 runs (spin-polarised, cell with vacuum): from 37 s (30 atoms, 16 k-points) to 3.4 min (50 atoms, 16 k-points) on 16 vCPUs (AMD EPYC), summing to 9.2 min.", "r²SCAN+U single point, 3 runs (10 atoms, spin-polarised): from 14 s to 17 s (both of those: 96 k-points) on 4 vCPUs (AMD EPYC), summing to 46 s.", "r²SCAN+U relaxation in a fixed cell, 8 runs (spin-polarised): from 32 s (10 atoms, 96 k-points, 6 steps) to 10 min (50 atoms, 9 k-points, cell with vacuum, 19 steps) on 16 vCPUs (AMD EPYC), summing to 23 min.", "r²SCAN+U single point with band energies, 2 runs (50 atoms, 16 k-points, bands at 38 k-points, spin-polarised, cell with vacuum): 2.8 to 3.6 min each on 16 vCPUs (AMD EPYC).", "r²SCAN+U single point with band energies (10 atoms, 48 k-points, bands at 1 k-point, spin-polarised): 8 s on 4 vCPUs (AMD EPYC).", "HSE06 single point with band energies (10 atoms, 48 k-points, bands at 1 k-point, spin-polarised): 15 s on 16 vCPUs (AMD EPYC).", "Together these used 12 vCPU-hours.", "These runs were for 3 cuts of its faces together."]}}